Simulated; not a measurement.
{"formula": "Er3Ru4Si12", "space_group": "Cmce", "property": "Bader charges", "method": {"name": "r²SCAN, with Bader's analysis of the density", "program": "our DFT code", "known_error": "In our tests on ten compounds of lanthanides with 4f in the core, our DFT code's charge on the lanthanide was 0.03 to 0.08 e higher than VASP's, and no other element's differed by more."}, "notes": ["Sites are numbered by element in the order of the structure's list, and are given only where an element's atoms differ by 0.05 e or more.", "A Bader charge is not an oxidation state: in a salt it's usually smaller, and in an alloy it also counts how the atoms share the space.", "Our own script averages the atoms' charges, and gives any maximum of the density on a bond between two like atoms of a non-metal or metalloid to those atoms.", "Electrons between the atoms, as in an electride, count as an atom's unless the density has a maximum there.", "The remaining notes are on the crystal's structure and ground state.", "Er is calculated as trivalent, with its 4f electrons held in the core, so their moment and levels are left out. Its PAW file is pslibrary's, regenerated with an added f projector that was set by agreement with VASP."], "structure": {"cell": {"a": 18.406, "b": 8.069, "c": 8.073}, "sites": [["Er", "4a", 0, 0, 0], ["Er", "8e", 0.25, 0.2468, 0.25], ["Ru", "8d", 0.1693, 0, 0], ["Ru", "8f", 0, 0.1272, 0.6275], ["Si", "8d", 0.2945, 0, 0], ["Si", "8f", 0, 0.1665, 0.3339], ["Si", "16g", 0.1172, 0.004, 0.7276], ["Si", "16g", 0.1172, 0.2276, 0.5054]], "relaxed_in": "r²SCAN", "starting_structure": "a calculated one from the Materials Project"}, "values": {"mean_charges_e": {"Er": 1.67, "Ru": -1.16, "Si": -0.03}, "charges_of_unlike_sites_e": {"Ru1": -1.36, "Ru2": -0.97, "Si1": -0.46, "Si2": 0.28, "Si3": 0.0, "Si4": 0.0}, "mean_basin_volumes_Å3": {"Er": 14.7, "Ru": 18.9, "Si": 15.0}}, "ground_state": {"method": "r²SCAN", "program": "our DFT code", "energy_above_hull_meV_per_atom": 0, "magnetic_order_without_4f_moments": "none"}, "run_times": {"this_property": ["Our DFT code, r²SCAN single point with Bader charges (38 atoms, 144 k-points): 70 s on 16 vCPUs (AMD EPYC)."]}}